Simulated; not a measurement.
{"formula": "Ba2CeSbO6", "space_group": "C2/m", "property": "effective masses", "method": {"name": "r²SCAN+U without spin–orbit coupling or phonons, as the bare bands' conductivity masses, averaged over each edge's carriers at 300 K", "program": "The DFT code and BoltzTraP2 26.3.1"}, "notes": ["A carrier's mass is the harmonic mean over directions.", "The distance to the next band is the least at one k-point, among the states within 0.1 eV of the edge.", "A density-of-states mass is that of one band with both spins which would hold as many carriers.", "Spin–orbit coupling on its heavy atoms can change the masses markedly.", "The moments are held in their order, which a real crystal may have lost at 300 K. Another order, even of nearly the same energy, can halve or double a heavy mass.", "Values are capped at 50 mₑ. A heavier mass is only rough, and the interpolation's noise can make it far too light.", "These masses can depend strongly on the U, and with the same U two codes differed by a quarter in one of our tests. Real carriers in such a crystal may hop as small polarons, which are left out.", "Coordinates of k are in the reciprocal axes of the conventional cell.", "The remaining notes are on the crystal's structure and ground state.", "In our tests on UO₂, CeO₂ and CeF₃, the gap in r²SCAN+U was about 1 to 3 eV too narrow (against the measured gaps in Chen and Kaltsoyannis, J. Phys. Chem. C 126, 11426, 2022; Lukens et al., Chemical Science, 2023; and Itoh et al., Journal of Luminescence, 2009).", "r²SCAN+U can choose the wrong magnetic order, or give one to a crystal that really has none."], "caution": "Some of these results are doubtful; see the notes after them.", "values": {"electron_mass_mₑ": 2.8, "electron_masses_by_direction_mₑ": {"at 7° from the normal to the bc plane": 2.0, "at 7° from c": 3.3, "along b": 3.5}, "electron_density_of_states_mass_mₑ": 1.5, "effective_density_of_conduction_states_at_300_K_per_cm3": 4.4e+19, "conduction_bottom_at": "zone-boundary point k = (1, 0, 0)", "distance_to_the_next_conduction_band_of_its_spin_eV": 0.44, "distance_to_the_conduction_bottom_of_the_other_spin_eV": 0.03, "hole_mass_mₑ": "over 50", "hole_masses_by_direction_mₑ": {"at 7° from [10−1]": "over 50", "along b": "over 50", "at 27° from the normal to the ab plane": "over 50"}, "hole_density_of_states_mass_mₑ": 37, "effective_density_of_valence_states_at_300_K_per_cm3": 5.5e+21, "valence_top_at": "Γ", "distance_to_the_next_valence_band_of_its_spin_eV": "over 3", "distance_to_the_valence_top_of_the_other_spin_eV": "over 3"}, "structure": {"cell": {"a": 10.518, "b": 6.073, "c": 6.116, "beta": 125.3}, "sites": [["Ba", "4i", 0.2487, 0, 0.746], ["Ce", "2a", 0, 0, 0], ["Sb", "2d", 0, 0.5, 0.5], ["O", "4i", 0.2704, 0, 0.2189], ["O", "8j", 0.0271, 0.2681, 0.2985]], "relaxed_in": "r²SCAN+U (U = 1 eV on Ce)", "starting_structure": "a calculated one from the Open Quantum Materials Database"}, "ground_state": {"method": "r²SCAN+U", "program": "dft", "energy_above_hull_meV_per_atom": 0, "magnetic_order": "ferromagnetic", "kind_of_order_is_decided_in_this_method": false}, "notes_on_the_results": {"notes": ["The valence band comes within 0.02 eV of its top at the zone-boundary point k = (1, 0, 0) too.", "Holes, whose edge lies at Γ: 2400 mₑ at 7° from [10−1], 2600 along b and 3100 at 27° from the normal to the ab plane, with a harmonic mean of 2700. Their band comes within 0.02 eV of that edge at the zone-boundary point k = (1, 0, 0), where the gap counts as direct. Their density-of-states mass, that of one band with both spins which would hold as many carriers as all their valleys do, is 36.5 mₑ. At the edge's own wavevector, the next band of its spin lies 3.15 eV lower. Among the states within 0.1 eV of the edge, that vertical distance falls to about 3.09 eV. The other spin's edge lies about 3.11 eV lower.", "The gap of these bands, 1.74 eV, is well under HSE06's, 3.23, so their edges may be other states than the real ones, or have other shapes.", "The conduction band may be cerium's 4f, which r²SCAN misplaces.", "The remaining notes are on the crystal's structure and ground state.", "The magnetic order is undecided, since the lowest states are too close to rank with confidence."], "on_the_method": {"known_error": "We have no test on magnets or on bands as narrow as its holes', whose masses depend strongly on the functional and the U, and whose real carriers often hop as small polarons."}}, "run_times": {"this_property": ["r²SCAN+U single point with band energies, 6 runs (10 atoms, 6×6×6 k-mesh, spin-polarised): from 16 s (bands at 1 k-point) to 38 s (bands at 296 k-points) on 16 vCPUs (AMD EPYC), summing to 2.7 min.", "BoltzTraP2, band interpolation and Boltzmann transport (10 atoms, 5 bands, 591 irreducible k-points): 10 s on 4 vCPUs (Intel Xeon).", "Together these used 43 vCPU-minutes."]}}